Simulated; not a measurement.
{"formula": "ZnCrPuO6", "space_group": "P-31c", "property": "Bader charges", "method": {"name": "r²SCAN+U (U = 1 eV on Cr and 1 eV on Pu), with Bader's analysis of the density", "program": "our DFT code", "known_error": "In our tests on over 100 crystals, our DFT code's and VASP's mean charges of an element differed by 0.01 e in the median, and by about 0.3 e at most, in perchlorates, where our DFT code's match a calculation with all the electrons."}, "notes": ["A Bader charge is not an oxidation state: in a salt it's usually smaller, and in an alloy it also counts how the atoms share the space.", "Our own script averages the atoms' charges, and gives any maximum of the density on a bond between two like atoms of a non-metal or metalloid to those atoms.", "The values leave out spin–orbit coupling.", "The remaining notes are on the crystal's structure and ground state.", "In our tests on oxides, the gap in r²SCAN with a U missed measured ones by 0.5 eV on average, and was about as often too wide as too narrow.", "r²SCAN+U can choose the wrong magnetic order, or give one to a crystal that really has none."], "caution": "The crystal's structure or ground state is in some doubt; see the notes after the results.", "structure": {"cell": {"a": 5.153, "c": 8.918}, "sites": [["Zn", "2b", 0, 0, 0], ["Cr", "2c", "1/3", "2/3", 0.25], ["Pu", "2d", "2/3", "1/3", 0.25], ["O", "12i", 0.0084, 0.3487, 0.1321]], "relaxed_in": "r²SCAN+U (U = 1 eV on Cr and 1 eV on Pu)", "starting_structure": "a calculated one from the Alexandria database"}, "values": {"mean_charges_e": {"Zn": 1.46, "Cr": 1.9, "Pu": 2.71, "O": -1.01}, "mean_basin_volumes_Å3": {"Zn": 9.1, "Cr": 7.4, "Pu": 13.1, "O": 12.1}}, "ground_state": {"method": "r²SCAN+U", "program": "our DFT code", "energy_above_hull_meV_per_atom": 251, "magnetic_order": "ferromagnetic"}, "notes_on_the_results": {"notes": ["The remaining notes are on the crystal's structure and ground state.", "The ground state's moments on plutonium are the spins alone, without the orbital moments that spin–orbit coupling brings. The real moments on plutonium, and their order, may be quite different, or they may vanish."]}, "run_times": {"this_property": ["Our DFT code, r²SCAN+U single point with Bader charges (18 atoms, 384 k-points, spin-polarised): 57 s on 16 vCPUs (Intel Xeon)."]}}